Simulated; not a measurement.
{"formula": "Sr2TaN3", "space_group": "C2/c", "property": "thermal expansion", "method": {"name": "the quasi-harmonic approximation to first order (Grüneisen's relation), by finite displacements in r²SCAN", "program": "The DFT code for the forces and stresses, with our own scripts for the phonons and their sums", "known_error": "In our test of r²SCAN on 31 insulators without moments, mostly simple and all bonded in three dimensions, the mean coefficient near 300 K was typically 9% from the measured one, and nine in ten were within 20%, while the seven whose axes were compared, all uniaxial, were typically 1 × 10⁻⁶/K off along an axis and 4 at worst, which a crystal that expands more may exceed."}, "notes": ["The phonons are frozen waves at 2 special wavevectors, in supercells of up to 48 atoms, with the crystal pulled and pushed by up to 0.8%.", "The modes and the stiffness are kept as at 0 K, so above 300 K a real crystal's coefficient usually rises further than these do.", "The full quasi-harmonic approximation, which lets the crystal soften as it swells, tends to overshoot in insulators. Here it takes each frequency as a straight line in the strain, which raised its value by 1 to 8% in our test on seven cubic crystals.", "Left out are defects, melting and other changes of phase, and any anharmonicity beyond the modes' shift with strain.", "A mean coefficient is over the directions, and at one temperature unless a range is named. The bulk moduli are Reuss's bound. Those at 0 and 300 K are the static lattice's at those temperatures' volumes, so they have only the softening that comes from swelling. The modes are grouped by frequency, and their Grüneisen parameters are weighted by heat capacity. Those, the thermal pressures and any compliances are at the volume of 0 K with zero-point motion, and the mean coefficient is the thermal pressure over three times the modulus there.", "The values leave out spin–orbit coupling.", "The remaining notes are on the crystal's structure and ground state.", "The gap in r²SCAN is typically 20 to 30% too narrow, by our tests."], "caution": "Some of these results are doubtful; see the notes after them.", "values": {"mean_linear_expansion_at_300_K_1e-6_per_K": 9.9, "expansion_by_axis_at_300_K_1e-6_per_K": {"a": 4.3, "b": 12.3, "c": 12.7}, "principal_expansions_at_300_K_1e-6_per_K": [2.5, 12.3, 14.9], "mean_linear_expansion_by_temperature_1e-6_per_K": {"100 K": 6.7, "200 K": 9.0, "300 K": 9.9, "400 K": 10.3, "500 K": 10.6, "700 K": 10.8, "1000 K": 11.0, "1300 K": null}, "mean_linear_expansion_from_300_to_1000_K_1e-6_per_K": 10.7, "fully_quasi_harmonic_expansion_at_300_K_1e-6_per_K": 10.5, "mean_gruneisen_parameter_at_300_K": 1.14, "mean_frequency_by_half_of_the_modes_cm-1": {"lower": 122, "upper": 479}, "gruneisen_parameter_by_half_of_the_modes": {"lower": 1.5, "upper": 0.6}, "part_of_mean_expansion_by_half_of_the_modes_1e-6_per_K": {"lower": 7.7, "upper": 2.2}, "thermal_pressure_at_300_K_MPa_per_K": 2.2, "zero_point_swelling_percent_of_volume": 0.51, "volume_at_300_K_Å3_per_atom": 17.98, "density_at_300_K_g_per_cm3": 6.13, "static_bulk_modulus_GPa": 75, "bulk_modulus_at_0_K_GPa": 73, "bulk_modulus_at_300_K_GPa": 70, "heat_capacity_at_constant_pressure_at_300_K_J_per_K_mol_atoms": 20.5, "specific_heat_at_300_K_J_per_g_K": 0.309}, "measured": ["Measured: volume 17.68 Å³/atom (diffraction)."], "structure": {"cell": {"a": 6.014, "b": 11.275, "c": 12.593, "beta": 92.23}, "sites": [["Sr", "8f", 0.231, 0.116, 0.4234], ["Sr", "8f", 0.2445, 0.2013, 0.8594], ["Ta", "8f", 0.2347, 0.4982, 0.3364], ["N", "4e", 0, 0.5822, 0.25], ["N", "4e", 0, 0.9998, 0.25], ["N", "8f", 0.1714, 0.3373, 0.3745], ["N", "8f", 0.2117, 0.0934, 0.0411]], "relaxed_in": "r²SCAN", "starting_structure": "a measured one from the Crystallography Open Database"}, "ground_state": {"method": "r²SCAN", "program": "dft", "energy_above_hull_meV_per_atom": 0, "magnetic_order": "none"}, "notes_on_the_results": {"notes": ["As a check, a set that samples the zone more coarsely (one special wavevector, in a supercell of 48 atoms) gives a mean coefficient of 9.8 × 10⁻⁶/K and a mean Grüneisen parameter of 1.13. In one direction the two sets' coefficients differ by up to 0.9 × 10⁻⁶/K. Both sets were chosen by the learned potentials PET-OMAD and PET-MAD, which give 8.8 and 9.7 × 10⁻⁶/K for the mean coefficient, on structures that the potentials relaxed and DFT didn't.", "By 1300 K its length in one direction has changed by over 1.7%, beyond which this first-order theory isn't trusted. At face value, and if the crystal stays solid, its mean coefficient is 11.0 × 10⁻⁶/K at 1300 K, which isn't counted as a result.", "In the coarser set of wavevectors, the Grüneisen parameters of the groups of modes differ by up to 0.03, and their mean frequencies by up to 2%.", "No mode at these wavevectors has a negative Grüneisen parameter.", "In so low a symmetry the expansion's principal directions needn't be the cell's axes. That of the lowest coefficient lies at 23° to a, 90° to b and 65° to c, and that of the highest at 67° to a, 90° to b and 25° to c. At the rate that holds at 300 K, β changes by −0.52° for each 1000 K.", "In DFT the crystal passes our test of stability at the wavevectors that give these numbers, near the volume that zero-point motion gives it. It is stable throughout the zone in the learned potentials PET-OMAD, PET-MAD and PET-OMat, on structures that the potentials relaxed and DFT didn't.", "A separate calculation of its harmonic spectrum, by frozen waves, found no imaginary mode at its own wavevectors.", "The remaining notes are on the crystal's structure and ground state.", "An estimate puts this formula's other structure higher. It rests on a stored DFT result in the DFT code's r²SCAN+rVV10, shifted by a fit to the scale of the DFT code's r²SCAN. Only the shift depends on a structure that a learned potential relaxed."]}, "run_times": {"this_property": ["The learned potential PET-OMAD, relaxation, and quasi-harmonic phonons in supercells (24-atom unit cell): 3.2 min on 16 vCPUs (AMD EPYC).", "The learned potential PET-MAD, relaxation, and quasi-harmonic phonons in supercells (24-atom unit cell): 4.1 min on 16 vCPUs (AMD EPYC).", "The learned potential PET-OMat, relaxation, and quasi-harmonic phonons in supercells (24-atom unit cell): 2.2 min on 16 vCPUs (AMD EPYC).", "r²SCAN single point, 666 runs: from 6 s (24 atoms, 60 k-points) to 98 s (48 atoms, 30 k-points) on 16 vCPUs, summing to 6.8 h.", "Together these used 111 vCPU-hours."]}}